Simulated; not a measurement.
{"formula": "Ag2H2P2O7", "space_group": "Fddd", "property": "refractive index and optical absorption", "method": {"name": "r²SCAN by independent particles, moved to HSE06's gap, without excitons, local fields, phonons or spin–orbit coupling", "program": "dft", "known_error": "In our tests on 54 crystals with direct gaps over 1.2 eV, it missed the refractive index measured below the gap by 3% on average, while Abbe numbers were about a quarter too high, and absorption near the edge was often only half the measured."}, "notes": ["The remaining notes are on the crystal's structure and ground state.", "r²SCAN puts Cu's and Ag's filled d levels too high, so such a compound's gap is typically 0.8 to 1.5 eV too narrow, and can close."], "values": {"refractive_index_at_long_wavelengths": 1.7, "electronic_permittivity": 2.88, "refractive_index_at_589_nm": 1.71, "refractive_index_at_589_nm_by_polarisation": {"along a": 1.71, "along b": 1.7, "along c": 1.72}, "birefringence_at_long_wavelengths": 0.021, "birefringence_at_589_nm": 0.022, "abbe_number": 59, "onset_of_direct_absorption_at_1_per_μm_eV": 4.77, "onset_above_band_gap_eV": 0.74, "onset_of_direct_absorption_at_10_per_μm_eV": 7.17, "direct_absorption_at_589_nm_per_μm": 0, "efficiency_of_an_ideal_solar_cell_0.5_μm_thick_by_direct_absorption_percent": 0.0}, "structure": {"origin_choice": 2, "cell": {"a": 7.07, "b": 12.284, "c": 27.544}, "sites": [["Ag", "32h", 0.0225, 0.2668, 0.4236], ["H", "16f", 0.125, 0.4424, 0.125], ["H", "16g", 0.125, 0.125, 0.5102], ["P", "32h", 0.031, 0.0197, 0.3024], ["O", "16g", 0.125, 0.125, 0.2778], ["O", "32h", 0.0312, 0.0444, 0.7423], ["O", "32h", 0.075, 0.2862, 0.3341], ["O", "32h", 0.1081, 0.3088, 0.6682]], "relaxed_in": "r²SCAN", "starting_structure": "a measured one from the Crystallography Open Database"}, "ground_state": {"method": "r²SCAN", "program": "dft", "energy_above_hull_meV_per_atom": 0, "magnetic_order": "none"}, "notes_on_the_results": {"notes": ["Every transition is moved up by 1.42 eV, which makes the least direct gap 4.02 eV, as in HSE06. That is also its band gap.", "The transition across r²SCAN's least direct gap, at Γ, is forbidden or nearly so: its Kane energy 2|p|²/m is under 0.01 eV. No transition at that point up to 3.0 eV higher has a mean Kane energy of 1 eV.", "Direct absorption that is under 1 per μm, but can still matter in a thick piece, begins at the least direct gap of 4.02 eV.", "Some polarisation reaches 1 per μm at 4.65 eV, and at 4.95 eV all of them do, a spread of 0.30 eV. By axis, it is first reached at 4.65 eV along a, 4.95 eV along b and 4.83 eV along c.", "The onsets share the error of HSE06's gap. In our tests on crystals other than halides to which it gave 4 to 6 eV, HSE06 missed 14 measured band gaps by 0.4 eV on average, nearly always too narrow, and 28 edges of absorption by as much, either way."]}, "run_times": {"this_property": ["HSE06 single point with band energies (52 atoms, 15 k-points, bands at 6 k-points): 59 s on 16 vCPUs (AMD EPYC).", "r²SCAN single point with independent-particle optics (52 atoms, 36 k-points, 18-point k-mesh for the optics, 321 bands, k·p interpolation between the k-points): 42 s on 16 vCPUs (AMD EPYC).", "r²SCAN single point with independent-particle optics (52 atoms, 36 k-points, 1 k-point for the optics, 76 empty bands): 33 s on 16 vCPUs (AMD EPYC).", "Together these used 36 vCPU-minutes."]}}